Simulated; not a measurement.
{"formula": "Ti3RuPd2", "space_group": "P4/mmm", "property": "plasma frequency and Fermi velocity", "method": {"name": "r²SCAN", "program": "The DFT code and BoltzTraP2 26.3.1", "known_error": "In our tests on 28 metals, its plasma frequencies missed the measured ones by 13% in the median and were mostly too high, most of all in the magnets Fe and FeSn, at 1.7 and 2.6 times the measured."}, "notes": ["BoltzTraP2 interpolated the bands from 765 irreducible k-points. The sums over the Fermi surface are at 300 K, without spin–orbit coupling. The plasma frequency is Drude's, unscreened. All electrons are taken to have one mean free path λ, which isn't calculated. Correlations that make electrons heavier are left out.", "These are the figures of the magnetic order that is given, and can change much with that order.", "The remaining notes are on the crystal's structure and ground state.", "r²SCAN can give a metal moments that are too large, or that the real one lacks, and can choose the wrong order."], "values": {"plasma_frequency_eV": 3.78, "rms_fermi_velocity_1e5_m_per_s": 3.7, "resistivity_times_mean_free_path_1e-16_ohm_m2": 13.4, "lowest_plasma_frequency_eV": 1.33, "highest_plasma_frequency_eV": 4.53, "resistivity_times_mean_free_path_along_best_axis_1e-16_ohm_m2": 9.46, "resistivity_times_mean_free_path_along_worst_axis_1e-16_ohm_m2": 85.7}, "structure": {"cell": {"a": 3.02, "c": 10.085}, "sites": [["Ti", "1a", 0, 0, 0], ["Ti", "2g", 0, 0, 0.3473], ["Ru", "1d", 0.5, 0.5, 0.5], ["Pd", "2h", 0.5, 0.5, 0.1844]], "relaxed_in": "r²SCAN", "starting_structure": "a calculated one from the Alexandria database"}, "ground_state": {"method": "r²SCAN", "program": "dft", "energy_above_hull_meV_per_atom": 38, "magnetic_order": "antiferromagnetic"}, "notes_on_the_results": {"notes": ["The plasma frequency is 4.53 eV in the ab plane and 1.33 along c, with a root mean square of 3.78. On their own k-mesh, these sums have 0.61 states per eV and atom at the Fermi level.", "The resistivity times λ is 9.46 × 10⁻¹⁶ Ω m² in the ab plane and 85.7 along c, with a harmonic mean of 13.4."]}, "run_times": {"this_property": ["r²SCAN single point with band energies, 8 runs (12 atoms, 512 k-points, spin-polarised): from 11 s (bands at 63 k-points) to 57 s (bands at 320 k-points) on 16 vCPUs (AMD EPYC), summing to 4.7 min.", "BoltzTraP2, band interpolation and Boltzmann transport, 4 runs (12 atoms, 20 bands): from 6 s (63 irreducible k-points) to 11 s (765 irreducible k-points) on 4 vCPUs (AMD EPYC), summing to 31 s.", "Together these used 78 vCPU-minutes."]}}